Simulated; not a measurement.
{"formula": "La2Pd4AuP3", "space_group": "P-4m2", "property": "Mössbauer parameters", "of": {"nucleus": "197Au"}, "method": {"name": "r²SCAN", "program": "dft", "known_error": "Those of linear gold(I) were 11 to 38% too small, and those of square-planar gold(III) up to 1.9 mm/s off, most of all where the measured one is near zero."}, "notes": ["Spin–orbit coupling is left out, which can move the gradients at and beside Au. In our tests it moved some heavy elements' by next to nothing, and Bi's in Bi₂Se₃ by over half.", "The line was fitted to shifts from −1.47 to +2.45 mm/s, so one outside that range may be further off."], "values": {"sites": {"Au": {"isomer_shift_mm_per_s": null, "quadrupole_splitting_mm_per_s": 1.35, "Vzz_1e21_V_per_m2": 12.8, "asymmetry": 0, "Vzz_axis": "along c"}}}, "structure": {"cell": {"a": 4.275, "c": 10.227}, "sites": [["La", "2g", 0, 0.5, 0.2457], ["Pd", "1a", 0, 0, 0], ["Pd", "1b", 0.5, 0.5, 0], ["Pd", "2g", 0, 0.5, 0.6477], ["Au", "1c", 0.5, 0.5, 0.5], ["P", "1d", 0, 0, 0.5], ["P", "2g", 0, 0.5, 0.8745]], "relaxed_in": "r²SCAN", "starting_structure": "a calculated one from the Alexandria database"}, "ground_state": {"method": "r²SCAN", "program": "dft", "energy_above_hull_meV_per_atom": 133, "magnetic_order": "none"}, "notes_on_the_results": {"notes": ["The parameters are for atoms at rest. Velocities are for the γ ray of 77.3 keV. The splitting has the sign of eQVzz, for the ground level's tabulated quadrupole moment Q of +547 mb (Stone, IAEA, INDC(NDS)-0833, 2021).", "At Au the isomer shift comes out as +2.82 mm/s.", "By Löwdin's projections in the DFT code, Au's d orbitals hold 9.70 electrons, and dxy + dx²−y² − (dxz + dyz)/2 − dz² is +0.03, with z along the axis of Vzz. These counts move charge from anions to cations, so they compare only between sites with like neighbours, and to about 0.03 electron. A positive imbalance makes Vzz more positive, but uneven p orbitals, which aren't counted, often outweigh it.", "The isomer shift is against a source in Pt, from the density at the nucleus by a straight line that is fitted to the measured shifts of 12 sites. It misses those by nearly a fifth of their range, so the shift isn't given as a value."]}, "run_times": {"this_property": ["r²SCAN single point with electric field gradients (10 atoms, 2,250 k-points): 1.7 min on 4 vCPUs (Intel Xeon).", "r²SCAN single point with electric field gradients on a coarser k-mesh as a check (10 atoms, 968 k-points): 48 s on 4 vCPUs (Intel Xeon).", "r²SCAN single point (10 atoms, 486 k-points): 55 s on 4 vCPUs (Intel Xeon).", "Together these used 14 vCPU-minutes."]}}